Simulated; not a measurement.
{"formula": "Ni2Rh2GeSi", "space_group": "Pmc2_1", "property": "optical response and colour of a metal", "method": {"name": "r²SCAN", "program": "dft", "known_error": "In our tests on 21 metals, its reflectance near 633 nm missed the measured one by 4 percentage points in the median, but by 19 to 28 in copper, TiN and AuAl₂, and in an earlier test by 38 in VN."}, "notes": ["The spectrum is that of independent particles, without local fields or spin–orbit coupling. The free electrons' damping isn't calculated, but taken as 0.1 eV. The transitions between bands are smeared by 0.1 eV, and their lifetimes, which would smooth peaks and dips, are left out.", "A reflectance is a flat surface's at normal incidence, and the colour is that of its mirror reflection in daylight. They and ε are means over polarisations. The film is free-standing and has that mean ε, and the sunlight is AM1.5G. The sphere is far smaller than the wavelength, and a value for a range is a mean over photon energy.", "The lowest plasmon is taken as the first energy at which ε₁ rises through zero with an ε₂ under 2, or under 5 if that zero is sharp. The strongest peak of energy loss can lie far higher. Over 8 eV ε₁ often grazes zero, so the plasmon can be many eV wide, and another zero could have counted. Its energy hasn't been tested against measurement."], "structure": {"cell": {"a": 3.685, "b": 7.076, "c": 5.689}, "sites": [["Ni", "2a", 0, 0.2001, 0], ["Ni", "2b", 0.5, 0.3135, 0.2862], ["Rh", "2a", 0, 0.4327, 0.6131], ["Rh", "2b", 0.5, 0.077, 0.6914], ["Ge", "2a", 0, 0.1223, 0.3971], ["Si", "2b", 0.5, 0.3774, 0.895]], "relaxed_in": "r²SCAN", "starting_structure": "a guess, made by putting other elements into another crystal's structure, and relaxing or resizing it with learned potentials"}, "values": {"unscreened_plasma_energy_of_free_electrons_eV": 2.6, "least_unscreened_plasma_energy_over_polarisations_eV": 2.33, "polarisation_of_plasmon_and_onset": "along a", "lowest_plasmon_eV": 21.58, "interband_onset_eV": null, "reflectance_percent": {"450 nm": 46, "550 nm": 48, "633 nm": 53, "650 nm": 53}, "permittivity_at_633_nm": {"ε1": 2.3, "ε2": 22}, "interband_ε2": {"0.5 eV": 54, "0.75 eV": 48, "1 eV": 30, "1.25 eV": 22, "1.5 eV": 22, "2 eV": 21, "3 eV": 16, "5 eV": 8.5}, "colour_CIELAB": {"L*": 75, "a*": 4, "b*": 3, "C*": 5}, "sunlight_absorbed_by_an_opaque_piece_percent": 47, "daylight_through_a_10_nm_film_percent": 26, "width_of_hyperbolic_range_eV": 0.0, "absorption_of_a_small_sphere_in_water_um2_per_um3": {"400 to 700 nm": 14, "700 to 1350 nm": 5.2}, "mean_interband_ε2_from_800_to_2500_nm": 33}, "ground_state": {"method": "r²SCAN", "program": "dft", "energy_above_hull_meV_per_atom": 2, "magnetic_order": "none"}, "notes_on_the_results": {"notes": ["The free electrons' plasma energy is 2.60 eV (2.9 along a, 2.3 along b and 2.5 along c). The plasmon is given for light polarised along a, where the crystal conducts best. That polarisation's ε₁ first rises through zero at 0.42 eV, but with an ε₂ of 56 that is too damped to count as a plasmon. The lowest zero that is sharp, or has little loss, is the plasmon at 21.58 eV.", "For light polarised along a, the ε₂ of the transitions between bands is already over 1 at 0.3 eV, the lowest energy that is looked at, so no onset is given. A clear window, in which it stays under 1 just above the plasmon, is looked for only where the plasmon lies under 5 eV.", "At 633 nm, depending on the polarisation, it reflects 55% along a, 54% along b and 52% along c, a contrast of 3 points.", "The absorption of a small sphere of it in water has no strong, clear peak between 0.5 and 5 eV, but rises to 45 μm² per μm³ by 5 eV. The sphere's plasmon needs ε₁ near −3.5 and a small ε₂.", "From 6.27 eV to 7.36 eV, ε₁ is negative for one polarisation and positive for another, and that is the widest of several such stretches. But to count as hyperbolic it has to be larger in size than ε₂ in both, and no such range is 0.05 eV wide. Within that stretch it comes nearest at 6.80 eV, where ε is −0.01 + 7.2i along a, −1.1 + 7.1i along b and 1.8 + 8.4i along c."]}, "run_times": {"this_property": ["r²SCAN single point with independent-particle optics (12 atoms, 400 k-points, 200-point k-mesh for the optics, 178 bands, k·p interpolation between the k-points): 3.4 min on 4 vCPUs (AMD EPYC)."]}}